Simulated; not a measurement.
{"formula": "AuZn8", "space_group": "I4/mmm", "property": "plasma frequency and Fermi velocity", "method": {"name": "r²SCAN", "program": "The DFT code and BoltzTraP2 26.3.1", "known_error": "In our tests on 28 metals, its plasma frequencies missed the measured ones by 13% in the median and were mostly too high, most of all in the magnets Fe and FeSn, at 1.7 and 2.6 times the measured."}, "notes": ["BoltzTraP2 interpolated the bands from 357 irreducible k-points. The sums over the Fermi surface are at 300 K, without spin–orbit coupling. The plasma frequency is Drude's, unscreened. All electrons are taken to have one mean free path λ, which isn't calculated. Correlations that make electrons heavier are left out."], "values": {"plasma_frequency_eV": 8.72, "rms_fermi_velocity_1e5_m_per_s": 12.0, "resistivity_times_mean_free_path_1e-16_ohm_m2": 8.26, "lowest_plasma_frequency_eV": 8.35, "highest_plasma_frequency_eV": 9.42, "resistivity_times_mean_free_path_along_best_axis_1e-16_ohm_m2": 7.41, "resistivity_times_mean_free_path_along_worst_axis_1e-16_ohm_m2": 8.77}, "structure": {"cell": {"a": 8.213, "c": 3.872}, "sites": [["Au", "2a", 0, 0, 0], ["Zn", "8h", 0.3298, 0.3298, 0], ["Zn", "8i", 0.3366, 0, 0]], "relaxed_in": "r²SCAN", "starting_structure": "a calculated one from the Alexandria database"}, "ground_state": {"method": "r²SCAN", "program": "dft", "energy_above_hull_meV_per_atom": 47, "magnetic_order": "none"}, "notes_on_the_results": {"notes": ["The plasma frequency is 8.35 eV in the ab plane and 9.42 along c, with a root mean square of 8.72. On their own k-mesh, these sums have 0.29 states per eV and atom at the Fermi level.", "The resistivity times λ is 8.77 × 10⁻¹⁶ Ω m² in the ab plane and 7.41 along c, with a harmonic mean of 8.26."]}, "run_times": {"this_property": ["r²SCAN single point with band energies, 2 runs (9 atoms, 320 k-points): 17 s (bands at 78 k-points) and 23 s (bands at 159 k-points) on 4 vCPUs (AMD EPYC).", "r²SCAN single point with band energies, 3 runs (9 atoms, 320 k-points): from 12 s (bands at 357 k-points) to 17 s (bands at 320 k-points) on 16 vCPUs (AMD EPYC), summing to 44 s.", "BoltzTraP2, band interpolation and Boltzmann transport, 3 runs (9 atoms, 7 bands): from 12 s (159 irreducible k-points) to 14 s (357 irreducible k-points) on 4 vCPUs (AMD EPYC), summing to 39 s.", "Together these used 17 vCPU-minutes."]}}